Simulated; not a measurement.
{"formula": "Ag2Sc2USe6", "space_group": "C2/m", "property": "effective masses", "method": {"name": "r²SCAN+rVV10 without spin–orbit coupling or phonons, as the bare bands' conductivity masses, averaged over each edge's carriers at 300 K", "program": "The DFT code and BoltzTraP2 26.3.1"}, "notes": ["A carrier's mass is the harmonic mean over directions.", "The distance to the next band is the least at one k-point, among the states within 0.1 eV of the edge.", "The masses are averaged over magnetic domains.", "The moments are held in their order, which a real crystal may have lost at 300 K. Another order, even of nearly the same energy, can halve or double a heavy mass.", "In reality an actinide's 5f bands are much changed by spin–orbit coupling and by correlation, which are left out, so the figures for any edge that is made of them are only a rough guide.", "The remaining notes are on the crystal's structure and ground state.", "A partly filled 5f shell has several states in r²SCAN, and a calculation can end in one that is up to 0.1 eV per atom above the lowest, with another gap and another ranking of the magnetic orders.", "The ground state's moments on uranium are the spins alone, without the orbital moments that spin–orbit coupling brings. The real moments on uranium, and their order, may be quite different, or they may vanish.", "r²SCAN puts the filled 5f levels of uranium too high and the empty ones too low, so the real gap may be much wider than r²SCAN's.", "r²SCAN+rVV10 can choose the wrong magnetic order, or give one to a crystal that really has none."], "caution": "Some of these results are doubtful; see the notes after them.", "values": {"electron_mass_mₑ": 4.1, "electron_masses_by_direction_mₑ": {"along b": 2.9, "at 11° from a": 3.2, "at 11° from the normal to the ab plane": 13}, "electron_density_of_states_mass_mₑ": 4.9, "effective_density_of_conduction_states_at_300_K_per_cm3": 2.7e+20, "distance_to_the_next_conduction_band_of_its_spin_eV": 0.16, "hole_mass_mₑ": 5.4, "hole_masses_by_direction_mₑ": {"along b": 4.5, "at 20° from [101]": 4.6, "at 18° from [10−1]": 8.6}, "hole_density_of_states_mass_mₑ": 4.1, "effective_density_of_valence_states_at_300_K_per_cm3": 2.1e+20, "distance_to_the_next_valence_band_of_its_spin_eV": 0.03}, "structure": {"cell": {"a": 6.892, "b": 11.983, "c": 6.661, "beta": 102.22}, "sites": [["Ag", "4g", 0, 0.1221, 0], ["Sc", "4h", 0, 0.3335, 0.5], ["U", "2c", 0, 0, 0.5], ["Se", "4i", 0.302, 0, 0.2665], ["Se", "8j", 0.222, 0.1744, 0.7324]], "relaxed_in": "r²SCAN+rVV10", "starting_structure": "a calculated one from the Alexandria database"}, "ground_state": {"method": "r²SCAN+rVV10", "program": "dft", "energy_above_hull_meV_per_atom": 33, "magnetic_order": "antiferromagnetic"}, "notes_on_the_results": {"notes": ["The gap of these bands, 0.71 eV, is well under HSE06's, 2.09, so their edges may be other states than the real ones, or have other shapes.", "The magnetic cell is twice as large as the crystal's primitive cell. That folds the bands, so the next band can be the same one, brought from another wavevector."], "on_the_method": {"known_error": "We have no test on magnets or on bands as narrow as its electrons' and holes', whose masses depend strongly on the functional, and whose real carriers often hop as small polarons."}}, "run_times": {"this_property": ["r²SCAN+rVV10 single point with band energies, 5 runs (22 atoms, 90 k-points, spin-polarised): from 45 s (bands at 46 k-points) to 4.4 min (bands at 280 k-points) on 16 vCPUs, summing to 14 min.", "BoltzTraP2, band interpolation and Boltzmann transport (22 atoms, 14 bands, 515 irreducible k-points): 6 s on 4 vCPUs (AMD EPYC).", "Together these used 3.8 vCPU-hours."]}}